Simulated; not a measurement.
{"formula": "RuAs2", "space_group": "Pnnm", "property": "relaxed structure and ground state", "method": {"name": "r²SCAN", "program": "dft", "in_general": "The crystal is relaxed with density functional theory in a plane-wave PAW code, using r²SCAN, a meta-GGA functional, with spin. DFT starts from a learned potential's guess (PET-MAD or PET-OMat) where that lies near the starting structure, and from the starting structure too where the guess goes far. A few collinear magnetic orders are tried wherever a moment survives, and the relaxation keeps the starting symmetry unless such an order lowers it. All this is at 0 K, for perfectly ordered crystals, without zero-point energy, spin–orbit coupling, a Hubbard U or long-range dispersion forces."}, "values": {"volume_Å3_per_atom": 16.86, "density_g_per_cm3": 8.24, "formation_energy_eV_per_atom": -0.451, "cohesive_energy_eV_per_atom": 4.46, "band_gap_eV": 0.57, "least_direct_gap_eV": 0.95, "magnetic_order": "none"}, "structure": {"cell": {"a": 5.435, "b": 6.202, "c": 3.001}, "sites": [["Ru", "2a", 0, 0, 0], ["As", "4g", 0.1708, 0.3668, 0]], "relaxed_in": "r²SCAN", "starting_structure": "a measured one from the Crystallography Open Database", "before_relaxation": {"space_group": "Pnnm", "cell": {"a": 5.428, "b": 6.183, "c": 2.968}, "sites": [["Ru", "2a", 0, 0, 0], ["As", "4g", 0.17, 0.3666, 0]]}}, "measured": ["Measured at an unlisted temperature: a = 5.428 Å, b = 6.183 Å and c = 2.968 Å (Acta Chemica Scandinavica A 31, 253, 1977; COD 9009914). The relaxed volume is 1.6% larger. In the measured cell, the relaxed fractional coordinates put every atom within 0.01 Å of its measured place."], "notes_on_the_results": {"notes": ["Relaxed RuAs₂: space group Pnnm, 6 atoms in the primitive cell, 16.86 Å³ per atom, 8.24 g/cm³", "Neighbours: Ru has 6 As (2 at 2.46 and 4 at 2.48 Å) and 2 Ru at 3.00 Å [RuAs₆ octahedron, angles 75 to 105°]. As has 3 Ru (1 at 2.46 and 2 at 2.48 Å) and 1 As at 2.49 Å.", "Formation energy: −0.451 eV per atom, from hcp Ru (space group P6_3/mmc) and black As (space group Cmce, not its usual form).", "Magnetism: no moments survive from a start with parallel spins.", "Band gap (r²SCAN): 0.57 eV, indirect, from a point near k = (0.5, 0.5, 0.16) to a point near k = (0, 0, 0.25). The least direct gap is 0.95 eV, at a point near k = (0, 0.24, 0.25). Here k is in the reciprocal axes of the conventional cell."]}, "run_times": {"this_calculation": ["r²SCAN single point, 3 runs (6 atoms): from 5 s (90 k-points, spin-polarised) to 6 s (360 k-points) on 4 vCPUs (AMD EPYC), summing to 17 s.", "r²SCAN relaxation (6 atoms, 168 k-points, 6 steps): 7 s on 4 vCPUs (AMD EPYC).", "r²SCAN single point with band energies, 4 runs (6 atoms, 224 k-points): from 5 s (bands at 50 k-points) to 9 s (bands at 228 k-points) on 4 vCPUs (AMD EPYC), summing to 24 s.", "Together these used 3.2 vCPU-minutes."]}}